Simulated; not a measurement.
{"formula": "Sr2PtCu3Sb4", "space_group": "P-4m2", "property": "Mössbauer parameters", "of": {"nucleus": "121Sb"}, "method": {"name": "r²SCAN", "program": "dft", "known_error": "In our tests its isomer shifts missed 16 measured ones by 0.5 mm/s on average, and its quadrupole couplings missed 83 measured ones of various elements, three of them Sb's, by 10% in the median."}, "notes": ["The parameters are for atoms at rest. Velocities are for the γ ray of 37.13 keV. The coupling is eQVzz, for the ground level's tabulated quadrupole moment Q of −543 mb (Stone, IAEA, INDC(NDS)-0833, 2021). A site's number counts its element's sites in the structure's order.", "The isomer shift is against InSb, from the density at the nucleus by a straight line that is fitted to the measured shifts of 16 sites. In our tests that line put InSb itself at +0.47 mm/s, and not at zero. How well it ranks similar crystals hasn't been tested.", "Spin–orbit coupling is left out, which can move the gradients at and beside Pt and Sb. In our tests it moved some heavy elements' by next to nothing, and Bi's in Bi₂Se₃ by over half."], "values": {"sites": {"Sb1": {"isomer_shift_mm_per_s": -1.28, "quadrupole_coupling_mm_per_s": 11.79, "Vzz_1e21_V_per_m2": -26.9, "asymmetry": 0, "Vzz_axis": "along c"}, "Sb2": {"isomer_shift_mm_per_s": -1.25, "quadrupole_coupling_mm_per_s": 10.96, "Vzz_1e21_V_per_m2": -25.0, "asymmetry": 0, "Vzz_axis": "along c"}, "Sb3": {"isomer_shift_mm_per_s": 1.69, "quadrupole_coupling_mm_per_s": -2.06, "Vzz_1e21_V_per_m2": 4.7, "asymmetry": 0.11, "Vzz_axis": "at right angles to c"}}, "mean_isomer_shift_mm_per_s": 0.21}, "structure": {"cell": {"a": 4.63, "c": 10.571}, "sites": [["Sr", "2g", 0, 0.5, 0.2386], ["Pt", "1a", 0, 0, 0], ["Cu", "1b", 0.5, 0.5, 0], ["Cu", "2g", 0, 0.5, 0.6283], ["Sb", "1c", 0.5, 0.5, 0.5], ["Sb", "1d", 0, 0, 0.5], ["Sb", "2g", 0, 0.5, 0.8712]], "relaxed_in": "r²SCAN", "starting_structure": "a calculated one from the Alexandria database"}, "ground_state": {"method": "r²SCAN", "program": "dft", "energy_above_hull_meV_per_atom": 99, "magnetic_order": "none"}, "notes_on_the_results": {"notes": ["By Löwdin's projections, Sb1's valence shell holds 1.70 s and 3.62 p electrons, of which the p orbital along the axis of Vzz holds 1.41 electrons, and the two across it 1.10 each on average; Sb2's valence shell holds 1.70 s and 3.61 p electrons, of which the p orbital along the axis of Vzz holds 1.40 electrons, and the two across it 1.11 each on average; Sb3's valence shell holds 1.54 s and 3.79 p electrons, of which the p orbital along the axis of Vzz holds 1.21 electrons, and the two across it 1.29 each on average. These counts move charge from anions to cations, so they compare only between sites with like neighbours, and to about 0.03 electron. In our tests such counts followed large changes of a gradient, but not always those of about 10%. In a few test crystals an s electron was worth about −19 mm/s of shift, and a p electron +1."]}, "run_times": {"this_property": ["r²SCAN single point with electric field gradients (10 atoms, 1,690 k-points): 53 s on 16 vCPUs (Intel Xeon).", "r²SCAN single point with electric field gradients (10 atoms, 784 k-points): 1.7 min on 4 vCPUs (Intel Xeon).", "r²SCAN single point (10 atoms, 384 k-points): 97 s on 4 vCPUs (Intel Xeon).", "Together these used 27 vCPU-minutes."]}}